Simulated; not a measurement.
{"formula": "C16H20S2", "space_group": "C222_1", "property": "effective masses", "method": {"name": "r²SCAN+rVV10 without spin–orbit coupling or phonons, as the bare bands' conductivity masses, averaged over each edge's carriers at 300 K", "program": "The DFT code and BoltzTraP2 26.3.1"}, "notes": ["A carrier's mass is the harmonic mean over directions.", "The distance to the next band is the least at one k-point, among the states within 0.1 eV of the edge."], "caution": "The crystal's structure or ground state is in some doubt; see the notes after the results.", "values": {"electron_mass_mₑ": 3.4, "electron_masses_by_direction_mₑ": {"along b": 1.9, "along a": 4.4, "along c": 9.0}, "electron_density_of_states_mass_mₑ": 3.2, "effective_density_of_conduction_states_at_300_K_per_cm3": 1.4e+20, "conduction_bottom_at": "Γ", "distance_to_the_next_conduction_band_eV": 0.0, "hole_mass_mₑ": 9.3, "hole_masses_by_direction_mₑ": {"along b": 5.9, "along a": 8.0, "along c": 37}, "hole_density_of_states_mass_mₑ": 8.8, "effective_density_of_valence_states_at_300_K_per_cm3": 6.5e+20, "valence_top_at": "Γ", "distance_to_the_next_valence_band_eV": 0.0}, "structure": {"cell": {"a": 7.405, "b": 9.689, "c": 18.004}, "sites": [["C", "8c", 0.0397, 0.1424, 0.3763], ["C", "8c", 0.0875, 0.0019, 0.4113], ["C", "8c", 0.1037, 0.4343, 0.9237], ["C", "8c", 0.1411, 0.0965, 0.6526], ["C", "8c", 0.1342, 0.4019, 0.8433], ["C", "8c", 0.1955, 0.4634, 0.1948], ["C", "8c", 0.2091, 0.2028, 0.3381], ["C", "8c", 0.2503, 0.018, 0.461], ["H", "8c", 0.0106, 0.213, 0.0812], ["H", "8c", 0.0278, 0.0401, 0.9416], ["H", "8c", 0.0125, 0.3617, 0.8168], ["H", "8c", 0.025, 0.1097, 0.6894], ["H", "8c", 0.0699, 0.1265, 0.1637], ["H", "8c", 0.0834, 0.3903, 0.1951], ["H", "8c", 0.1742, 0.1978, 0.6296], ["H", "8c", 0.1832, 0.2247, 0.2795], ["H", "8c", 0.2292, 0.4855, 0.2528], ["H", "8c", 0.2485, 0.2999, 0.3644], ["S", "8c", 0.1077, 0.4125, 0.5329]], "relaxed_in": "r²SCAN+rVV10", "starting_structure": "a measured one from the Crystallography Open Database"}, "ground_state": {"method": "r²SCAN+rVV10", "program": "dft", "energy_above_hull_meV_per_atom": 116, "magnetic_order": "none"}, "notes_on_the_results": {"notes": ["Two bands meet at the valence top, to within 5 meV.", "The remaining notes are on the crystal's structure and ground state.", "In our tests on crystals of molecules, so narrow a gap in r²SCAN+rVV10 was typically 25 to 40% narrower than HSE06's, which may itself be too narrow."], "on_the_method": {"known_error": "We have no test on crystals of molecules or on bands as narrow as its electrons' and holes', whose masses depend strongly on the functional, and whose real carriers often hop as small polarons."}}, "run_times": {"this_property": ["r²SCAN+rVV10 single point with band energies, 6 runs (76 atoms, 16 k-points): from 10 s (bands at 1 k-point) to 2.2 min (bands at 320 k-points) on 16 vCPUs, summing to 5.9 min.", "BoltzTraP2, band interpolation and Boltzmann transport (76 atoms, 4 bands, 136 irreducible k-points): 2 s on 4 vCPUs (Intel Xeon).", "Together these used 94 vCPU-minutes."]}}